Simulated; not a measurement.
{"film": "amorphous In–Ga–Zn oxide (In:Ga:Zn = 2:3:1)", "defect": "an oxygen vacancy", "method": "Plane-wave PAW DFT in VASP 6.6.1, with the potentials In_d, Ga_d_GW, Zn, O and H, at 450 eV, in a periodic amorphous cell of about 72 metal atoms, made self-consistent at the one k-point (¼, ¼, ¼). Each run begins with a rough one in PBEsol, which in a charged cell gives a BRMIX warning, as it starts from neutral atoms. Every run is a single point at a structure that r²SCAN relaxed in our DFT code, in a cell that a learned potential had quenched. A defect's structure is a minimum from a search about one site. It needn't be the lowest there, nor its charge the stable one. The cell has one defect for about 100 O, and a uniform background cancels any charge. Its O are matched to the perfect film's by the least movement, which also names any vacant site, and a distance from the defect is from the nearest of that site and its H. The O K edge is the absorption of X-rays by one O's 1s electron, in the dipole approximation, as the mean of three polarisations. The cell is made self-consistent, without spin, with a whole 1s electron or half of one taken from that O and from the cell, in the meta-GGA r²SCAN or LAK. With that density held, the empty levels are found at four special k-points. A line's energy is its level, plus the cost in total energy of the whole hole in the same functional, plus one constant for each method, which puts crystalline ZnO's highest peak at 537.6 eV, the median of seven published spectra, which span 1.1 eV. Lines are Gaussians, 1 eV wide at half height, and there are no vibrations or excitations of a second electron. Everything is for 528 to 548 eV. The edge is where the cross-section first reaches 0.25 Mb, the mean energy is weighted by it, and a peak is a maximum that stands out by 3% of the highest. An initial-state shift is the depth of r²SCAN's 1s level with no hole, less the mean in the perfect cell. For that, the levels of the half of the atoms that lie furthest from the defect are aligned with the perfect cell's. The O is the hydroxyl's, or at a vacancy the one within 4 Å whose level the vacancy changes most, up or down. It's compared with the O at the same site of the perfect film. A film's spectrum would be the mean over all its O. In, Ga and Zn count as bonded to O within 2.65, 2.35 and 2.5 Å, and to H within 2.45, 2.2 and 2.25, and H to O within 1.3.", "film's_making": "The film is modelled by 8 cubic, periodic and stoichiometric cells of 174 atoms, with no surface and no hydrogen of their own. A learned potential cooled each from a melt, at 10 K/ps from 1,900 to 700 K, at no pressure. r²SCAN relaxed the cells to zero pressure, though a cube keeps a shear stress of about 1 GPa, and aged them: it put a vacancy (neutral, and +2) or a proton at each O, or a hydride beside each metal atom, relaxed, undid that and relaxed again, and kept any form that was over 0.04 eV lower with no O–O or metal–metal bond. A wider search can still find lower ones. A sputtered or ALD film isn't made so, and its structure may differ.", "known_errors": "At three sites in r²SCAN with a whole hole, a 3×3×3 mesh in place of the four k-points changed the cross-section by 1% on average, and moved the edge and peaks by at most 0.1 eV, though a faint peak can come or go. No larger cell was tried, and no second code has repeated a spectrum.", "lab_check": "Six measured peaks of crystalline β-Ga₂O₃, In₂O₃ and Mg(OH)₂ were compared with our nearest ones. On the scale that we had fixed beforehand, from the highest peaks of ZnO and MgO, r²SCAN's with a whole hole were 1.0 eV off on average, or 30% of the peaks' spacing, which misses our bar of 15%. That matched different peaks of MgO, so after seeing the spectra we set the scale here on ZnO alone. On it the miss is 0.5 eV (15%) with a whole hole in either functional, which is no fresh test. Half a hole does as well on the oxides, but gives no separate first peak in the hydroxide. The heights weren't checked, and we found no measured spectrum of a film like these or of a defect.", "series": "O K edges: oxygen vacancies in amorphous In–Ga–Zn oxide (In:Ga:Zn = 2:3:1)", "cell": {"name": "cell 4, site 168", "atoms_with_no_defect": "In24 Ga36 Zn12 O102", "side_Å": 13.04, "film's_density_g/cm³": 5.81}, "charge": "0", "metals_about_the_vacant_site_in_the_perfect_film": "In2Ga", "atoms_within_4_Å_of_the_defect_or_described_below,_by_their_numbers_in_this_cell,_xyz_in_Å": "the vacant site: 0.00 0.00 0.00; Ga 50: -0.20 -1.51 0.23; In 21: 1.28 0.67 0.82; O 126: -1.87 -1.41 -0.61; O 170: -1.69 1.27 1.26; In 7: -2.26 0.83 -0.70; O 114: 1.59 1.92 -0.95; O 72: -1.05 1.24 -2.30; Ga 30: 0.79 1.19 -2.46; O 140: 0.80 -2.78 -0.62; O 141: -0.89 -2.05 2.01; Zn 64: -1.81 -0.19 2.48; O 82: 1.24 -0.52 -2.99; O 100: 3.18 -0.04 1.42; Zn 61: 2.00 -2.10 -2.02; O 81: 1.82 2.06 2.28; O 104: -0.41 0.21 3.80", "O": "atom 170", "is": "the most changed O within 4 Å", "neighbours_(and_how_many_O_each_metal_has)": "Zn at 1.91 Å (4 O), In at 2.09 Å (5 O), In at 2.11 Å (5 O)", "from_the_defect_Å": 2.46, "in_the_perfect_film": "Zn at 1.88 Å (4 O), In at 2.07 Å (5 O), In at 2.09 Å (6 O)", "moved_from_there_Å": 0.39, "initial-state_shift_in_r²SCAN_eV": 0.2, "of_which_the_change_from_the_perfect_film_eV": 0.57, "absorption_in_the_perfect_film": {"cross-section_in_Mb_at_every_0.5_eV_from_528_eV": {"r²SCAN, whole hole": "0.00 0.00 0.00 0.00 0.00 0.02 0.08 0.25 0.57 0.83 0.95 0.99 0.95 0.82 0.64 0.50 0.48 0.57 0.59 0.56 0.53 0.51 0.52 0.55 0.59 0.61 0.57 0.45 0.37 0.39 0.43 0.47 0.47 0.43 0.43 0.42 0.37 0.35 0.35 0.36 0.36", "r²SCAN, half a hole": "0.00 0.00 0.00 0.00 0.02 0.05 0.13 0.28 0.48 0.68 0.85 1.00 1.13 1.08 0.84 0.63 0.63 0.66 0.65 0.66 0.64 0.62 0.62 0.65 0.68 0.74 0.68 0.54 0.50 0.50 0.53 0.54 0.52 0.53 0.51 0.45 0.41 0.40 0.40 0.40 0.40", "LAK, whole hole": "0.00 0.00 0.00 0.00 0.01 0.03 0.10 0.29 0.61 0.84 0.98 1.03 0.95 0.77 0.58 0.46 0.48 0.57 0.56 0.51 0.50 0.49 0.49 0.52 0.56 0.58 0.54 0.44 0.37 0.39 0.43 0.46 0.44 0.42 0.42 0.40 0.36 0.35 0.35 0.36 0.36"}, "peaks_in_eV_(and_Mb)": {"r²SCAN, whole hole": "533.4 (0.99), 536.8 (0.60), 540.5 (0.61), 543.7 (0.48)", "r²SCAN, half a hole": "534.1 (1.14), 537.4 (0.66), 540.6 (0.74), 543.4 (0.54)", "LAK, whole hole": "533.4 (1.03), 536.6 (0.58), 540.5 (0.58), 543.6 (0.46)"}, "edge_eV": {"r²SCAN, whole hole": 531.5, "r²SCAN, half a hole": 531.42, "LAK, whole hole": 531.42}, "mean_energy_eV": {"r²SCAN, whole hole": 538.54, "r²SCAN, half a hole": 538.69, "LAK, whole hole": 538.47}}, "absorption_with_the_defect": {"cross-section_in_Mb_at_every_0.5_eV_from_528_eV": {"r²SCAN, whole hole": "0.00 0.00 0.00 0.00 0.00 0.02 0.07 0.21 0.54 0.89 1.07 1.08 0.97 0.93 0.79 0.64 0.55 0.58 0.66 0.61 0.48 0.40 0.45 0.51 0.50 0.46 0.41 0.34 0.28 0.28 0.31 0.33 0.37 0.41 0.40 0.37 0.38 0.43 0.49 0.49 0.45", "r²SCAN, half a hole": "0.00 0.00 0.00 0.00 0.01 0.05 0.12 0.28 0.48 0.70 1.01 1.19 1.16 1.10 1.00 0.83 0.71 0.76 0.82 0.74 0.58 0.56 0.61 0.63 0.61 0.60 0.50 0.39 0.35 0.36 0.36 0.39 0.44 0.44 0.41 0.40 0.44 0.50 0.53 0.49 0.47", "LAK, whole hole": "0.00 0.00 0.00 0.00 0.00 0.02 0.09 0.24 0.58 0.92 1.10 1.11 0.98 0.90 0.74 0.58 0.52 0.57 0.63 0.56 0.43 0.37 0.44 0.50 0.49 0.44 0.39 0.33 0.28 0.28 0.32 0.34 0.38 0.40 0.39 0.36 0.38 0.44 0.48 0.47 0.43"}, "peaks_in_eV_(and_Mb)": {"r²SCAN, whole hole": "533.3 (1.10), 537.1 (0.66), 539.7 (0.52), 544.6 (0.41), 547.2 (0.50)", "r²SCAN, half a hole": "533.6 (1.19), 537.0 (0.82), 539.4 (0.63), 544.3 (0.45), 546.9 (0.53)", "LAK, whole hole": "533.2 (1.14), 536.9 (0.63), 539.7 (0.51), 544.4 (0.40), 547.1 (0.48)"}, "edge_eV": {"r²SCAN, whole hole": 531.57, "r²SCAN, half a hole": 531.43, "LAK, whole hole": 531.51}, "mean_energy_eV": {"r²SCAN, whole hole": 538.34, "r²SCAN, half a hole": 538.38, "LAK, whole hole": 538.28}}, "change_from_the_perfect_film_eV": {"edge": {"r²SCAN, whole hole": 0.08, "r²SCAN, half a hole": 0.01, "LAK, whole hole": 0.09}, "mean energy": {"r²SCAN, whole hole": -0.2, "r²SCAN, half a hole": -0.31, "LAK, whole hole": -0.19}}, "run_times": ["r²SCAN ground state, with core levels and field gradients, in VASP, 2 runs (173 to 174 atoms): 650 to 665 s each on 16 vCPUs (AMD EPYC, Intel Xeon).", "r²SCAN single point with a core hole, and its absorption at that density, in VASP, 2 runs (173 to 174 atoms): 2,318 to 3,009 s each on 16 vCPUs (AMD EPYC, Intel Xeon).", "r²SCAN single point with half a core hole, and its absorption at that density, in VASP, 2 runs (173 to 174 atoms): 2,285 to 2,785 s each on 16 vCPUs (AMD EPYC).", "LAK single point with a core hole, and its absorption at that density, in VASP, 2 runs (173 to 174 atoms): 2,569 to 4,097 s each on 16 vCPUs (AMD EPYC, Intel Xeon).", "LAK ground state, with core levels and field gradients, in VASP, 2 runs (173 to 174 atoms): 663 to 785 s each on 16 vCPUs (AMD EPYC)."]}